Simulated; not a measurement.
{"series": "Ions by the loss of Br from SiHBr2X, in the gas", "what_changes": "the ligand X", "about": "These values are gathered from the members' own records, and the series may have further members that aren't given here. A pair of members is compared in the methods that have both. The methods disagree on it if two put it in opposite orders, each by more than any stated margin, and it's otherwise too close to tell if one is within that margin. Signs are counted likewise. A percentage is null where the mean size is within the margin. Agreement between methods doesn't show that they're right.", "quantities": [{"quantity": "the threshold at 0 K of dissociative attachment, with the electron on what is lost, in eV", "methods_and_checks": ["A threshold is the least energy that an electron has to bring for the parts at rest, with no barrier or resonance calculated, and a negative one means that the step gives out energy. Single points in PySCF, in a triple-zeta basis with diffuse functions (quadruple zeta for CCSD(T)), on ωB97X-D3(BJ) structures, with a shared spin–orbit shift and, unless the value is vertical, zero-point energy. A member may never have been made. Each ion has the lowest form that any start reached. Other isomers weren't searched for, and may lie lower. Thresholds of attachment aren't checked against measurements."], "members": [{"member": "e⁻ + SiHFBr2 → SiHFBr + Br⁻ (X = F)", "ωB97M-V": 0.81, "PBE0-D3(BJ)": 0.72, "r²SCAN-D4": 0.66, "B2GP-PLYP-D3(BJ)": 0.77, "CCSD(T)": 0.79}, {"member": "e⁻ + SiHClBr2 → SiHClBr + Br⁻ (X = Cl)", "ωB97M-V": 0.68, "PBE0-D3(BJ)": 0.59, "r²SCAN-D4": 0.51, "B2GP-PLYP-D3(BJ)": 0.64, "CCSD(T)": 0.65}, {"member": "e⁻ + SiHBr2I → SiHBrI + Br⁻ (X = I)", "ωB97M-V": 0.57, "PBE0-D3(BJ)": 0.48, "r²SCAN-D4": 0.39, "B2GP-PLYP-D3(BJ)": 0.53, "CCSD(T)": 0.52}], "agreement": {"margin": 0.05, "all methods": {"on_each_member's_sign": {"agree": 3, "disagree": 0}, "on_each_pair's_order": {"agree": 3, "disagree": 0}}, "PBE0-D3(BJ) against ωB97M-V": {"on_each_member's_sign": {"agree": 3, "disagree": 0}, "on_each_pair's_order": {"agree": 3, "disagree": 0}, "mean_difference": -0.09, "mean_absolute_difference_as_percent_of_the_mean_size": 13.1, "mean_absolute_difference_in_changes_between_members_as_percent_of_their_mean_size": 0.0}, "r²SCAN-D4 against ωB97M-V": {"on_each_member's_sign": {"agree": 3, "disagree": 0}, "on_each_pair's_order": {"agree": 3, "disagree": 0}, "mean_difference": -0.167, "mean_absolute_difference_as_percent_of_the_mean_size": 24.3, "mean_absolute_difference_in_changes_between_members_as_percent_of_their_mean_size": 12.5}, "B2GP-PLYP-D3(BJ) against ωB97M-V": {"on_each_member's_sign": {"agree": 3, "disagree": 0}, "on_each_pair's_order": {"agree": 3, "disagree": 0}, "mean_difference": -0.04, "mean_absolute_difference_as_percent_of_the_mean_size": 5.8, "mean_absolute_difference_in_changes_between_members_as_percent_of_their_mean_size": 0.0}, "CCSD(T) against ωB97M-V": {"on_each_member's_sign": {"agree": 3, "disagree": 0}, "on_each_pair's_order": {"agree": 3, "disagree": 0}, "mean_difference": -0.0333, "mean_absolute_difference_as_percent_of_the_mean_size": 4.9, "mean_absolute_difference_in_changes_between_members_as_percent_of_their_mean_size": 12.5}}}, {"quantity": "the threshold at 0 K of dissociative ionisation, in eV", "methods_and_checks": ["A threshold is the least energy that an electron has to bring for the parts at rest, with no barrier or resonance calculated, and a negative one means that the step gives out energy. Single points in PySCF, in a triple-zeta basis with diffuse functions (quadruple zeta for CCSD(T)), on ωB97X-D3(BJ) structures, with a shared spin–orbit shift and, unless the value is vertical, zero-point energy. A member may never have been made. Each ion has the lowest form that any start reached. Other isomers weren't searched for, and may lie lower. The check that follows covers only the members that are marked as within it. On 16 measured thresholds of dissociative ionisation (of halomethanes, three hydrides and three carbonyls), ωB97M-V is off by a mean of 0.25 eV (2.1%), which passes the limit of 3% that was set beforehand, as do its trends."], "members": [{"member": "e⁻ + SiHFBr2 → SiHFBr⁺ + Br + 2 e⁻ (X = F)", "ωB97M-V": 11.86, "PBE0-D3(BJ)": 12.0, "r²SCAN-D4": 12.04, "B2GP-PLYP-D3(BJ)": 11.88, "CCSD(T)": 11.94}, {"member": "e⁻ + SiHClBr2 → SiHClBr⁺ + Br + 2 e⁻ (X = Cl)", "ωB97M-V": 11.52, "PBE0-D3(BJ)": 11.65, "r²SCAN-D4": 11.67, "B2GP-PLYP-D3(BJ)": 11.55, "CCSD(T)": 11.6}, {"member": "e⁻ + SiHBr2I → SiHBrI⁺ + Br + 2 e⁻ (X = I)", "ωB97M-V": 11.23, "PBE0-D3(BJ)": 11.32, "r²SCAN-D4": 11.32, "B2GP-PLYP-D3(BJ)": 11.21, "CCSD(T)": 11.25}], "agreement": {"margin": 0.05, "all methods": {"on_each_member's_sign": {"agree": 3, "disagree": 0}, "on_each_pair's_order": {"agree": 3, "disagree": 0}}, "PBE0-D3(BJ) against ωB97M-V": {"on_each_member's_sign": {"agree": 3, "disagree": 0}, "on_each_pair's_order": {"agree": 3, "disagree": 0}, "mean_difference": 0.12, "mean_absolute_difference_as_percent_of_the_mean_size": 1.0, "mean_absolute_difference_in_changes_between_members_as_percent_of_their_mean_size": 7.9}, "r²SCAN-D4 against ωB97M-V": {"on_each_member's_sign": {"agree": 3, "disagree": 0}, "on_each_pair's_order": {"agree": 3, "disagree": 0}, "mean_difference": 0.14, "mean_absolute_difference_as_percent_of_the_mean_size": 1.2, "mean_absolute_difference_in_changes_between_members_as_percent_of_their_mean_size": 14.3}, "B2GP-PLYP-D3(BJ) against ωB97M-V": {"on_each_member's_sign": {"agree": 3, "disagree": 0}, "on_each_pair's_order": {"agree": 3, "disagree": 0}, "mean_difference": 0.01, "mean_absolute_difference_as_percent_of_the_mean_size": 0.2, "mean_absolute_difference_in_changes_between_members_as_percent_of_their_mean_size": 7.9}, "CCSD(T) against ωB97M-V": {"on_each_member's_sign": {"agree": 3, "disagree": 0}, "on_each_pair's_order": {"agree": 3, "disagree": 0}, "mean_difference": 0.06, "mean_absolute_difference_as_percent_of_the_mean_size": 0.5, "mean_absolute_difference_in_changes_between_members_as_percent_of_their_mean_size": 9.5}}}, {"quantity": "the threshold at 0 K of dissociative attachment, with the electron on what remains, in eV", "methods_and_checks": ["A threshold is the least energy that an electron has to bring for the parts at rest, with no barrier or resonance calculated, and a negative one means that the step gives out energy. Single points in PySCF, in a triple-zeta basis with diffuse functions (quadruple zeta for CCSD(T)), on ωB97X-D3(BJ) structures, with a shared spin–orbit shift and, unless the value is vertical, zero-point energy. A member may never have been made. Each ion has the lowest form that any start reached. Other isomers weren't searched for, and may lie lower. Thresholds of attachment aren't checked against measurements."], "members": [{"member": "e⁻ + SiHFBr2 → SiHFBr⁻ + Br (X = F)", "ωB97M-V": 1.74, "PBE0-D3(BJ)": 1.89, "r²SCAN-D4": 1.98, "B2GP-PLYP-D3(BJ)": 1.89, "CCSD(T)": 1.83}, {"member": "e⁻ + SiHClBr2 → SiHClBr⁻ + Br (X = Cl)", "ωB97M-V": 1.37, "PBE0-D3(BJ)": 1.51, "r²SCAN-D4": 1.59, "B2GP-PLYP-D3(BJ)": 1.51, "CCSD(T)": 1.44}, {"member": "e⁻ + SiHBr2I → SiHBrI⁻ + Br (X = I)", "ωB97M-V": 1.03, "PBE0-D3(BJ)": 1.18, "r²SCAN-D4": 1.24, "B2GP-PLYP-D3(BJ)": 1.17, "CCSD(T)": 1.09}], "agreement": {"margin": 0.05, "all methods": {"on_each_member's_sign": {"agree": 3, "disagree": 0}, "on_each_pair's_order": {"agree": 3, "disagree": 0}}, "PBE0-D3(BJ) against ωB97M-V": {"on_each_member's_sign": {"agree": 3, "disagree": 0}, "on_each_pair's_order": {"agree": 3, "disagree": 0}, "mean_difference": 0.147, "mean_absolute_difference_as_percent_of_the_mean_size": 10.6, "mean_absolute_difference_in_changes_between_members_as_percent_of_their_mean_size": 1.4}, "r²SCAN-D4 against ωB97M-V": {"on_each_member's_sign": {"agree": 3, "disagree": 0}, "on_each_pair's_order": {"agree": 3, "disagree": 0}, "mean_difference": 0.223, "mean_absolute_difference_as_percent_of_the_mean_size": 16.2, "mean_absolute_difference_in_changes_between_members_as_percent_of_their_mean_size": 4.2}, "B2GP-PLYP-D3(BJ) against ωB97M-V": {"on_each_member's_sign": {"agree": 3, "disagree": 0}, "on_each_pair's_order": {"agree": 3, "disagree": 0}, "mean_difference": 0.143, "mean_absolute_difference_as_percent_of_the_mean_size": 10.4, "mean_absolute_difference_in_changes_between_members_as_percent_of_their_mean_size": 1.4}, "CCSD(T) against ωB97M-V": {"on_each_member's_sign": {"agree": 3, "disagree": 0}, "on_each_pair's_order": {"agree": 3, "disagree": 0}, "mean_difference": 0.0733, "mean_absolute_difference_as_percent_of_the_mean_size": 5.3, "mean_absolute_difference_in_changes_between_members_as_percent_of_their_mean_size": 4.2}}}]}